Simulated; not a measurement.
{"formula": "Sr6TiO8", "space_group": "Fm-3m", "property": "point defect", "of": {"defect": "N on O's site", "site": ["O", "24e", 0.203, 0, 0]}, "method": {"name": "HSE06 supercell at one k-point, with the atoms held where r²SCAN left them after a search in PBEsol, and corrected for its size", "program": "VASP 6.6.1, with our DFT code for the band gap and the permittivities, and pydefect 0.10.1 for the correction"}, "notes": ["In such a compound of Ti, HSE06's gap may be too wide as well as too narrow, and the levels' depths err with it.", "The remaining notes are on the crystal's structure and ground state.", "In a wide-gap oxide of Ti, V, Nb, Ta, Mo or W, the gap in r²SCAN is typically 0 to 15% below the measured edge of absorption, by our tests."], "caution": "Some of these results are doubtful; see the notes after them.", "structure": {"cell": {"a": 10.024}, "sites": [["Sr", "24d", 0, 0.25, 0.25], ["Ti", "4a", 0, 0, 0], ["O", "8c", 0.25, 0.25, 0.25], ["O", "24e", 0.203, 0, 0]], "relaxed_in": "r²SCAN", "starting_structure": "a guess, made by putting other elements into a structure that a learned potential had relaxed, and scaling its cell"}, "values": {"host_band_gap_eV": 4.75, "stable_charges": [3, 0, -1], "further_charges_may_be_stable": true, "transition_levels": [{"charges": "+3/0", "above_valence_band_eV": 1.78, "below_conduction_band_eV": 2.97}, {"charges": "0/-1", "above_valence_band_eV": 1.79, "below_conduction_band_eV": 2.96}]}, "ground_state": {"method": "r²SCAN", "program": "our DFT code", "energy_above_hull_meV_per_atom": 74, "magnetic_order": "none"}, "notes_on_the_results": {"notes": ["Charges from +3 to −1 were calculated, in a supercell of 60 atoms whose images lie 10.0 Å apart. There, at one mean-value k-point, away from Γ, VASP relaxed 21 defect structures with PBEsol, and then, with r²SCAN, the best at each charge that the defect held. A relaxation stops, often at its first step in the second functional, once it is predicted to gain under 4 meV more in the first or 8 meV in the second, and that gain is counted. One that runs out of steps may have up to 50 meV left. The size correction (after Kumagai and Oba) uses a static permittivity of 21. Of two sites it is on the one that is lowest at a charge of −1, by 0.73 eV in PBEsol. Its other charges were started only there, and on another site its levels may differ.", "VASP then ran HSE06 on five of the defect's structures and on the perfect cell, with the atoms held. Those are the states that were stable in r²SCAN or might become so, and the hybrid hasn't tested any other charge. The valence-band top is the perfect cell's highest level, moved by r²SCAN's step from its k-point to the true top, and the gap of 4.7 eV is HSE06's by our DFT code.", "As the Fermi level rises through the gap, the defect's charge goes from +3 to 0, then −1. (+3/0) lies 1.78 eV above the valence-band top and 2.97 eV below the conduction-band bottom. It takes more than one electron at once (negative U), and there the charge +2 lies 0.14 eV higher and +1 lies 0.21 eV higher. (0/−1) lies 1.79 eV above the valence-band top and 2.96 eV below the conduction-band bottom.", "Counting from the valence-band top, the study from r²SCAN's energies, in the same gap, has (+3/0) at 1.63 eV; (0/−1) at 1.91 eV.", "At a charge of −1, it has 1 Ti at 1.81 Å and 4 Sr at 2.57 Å, where O had 1 Ti at 2.04 Å and 4 Sr at 2.55 Å. At a charge of 0, with one unpaired electron and 73% of the atoms' spin on one N, it has 1 Ti at 2.05 Å and 4 Sr at 2.61 Å, where O had 1 Ti at 2.04 Å and 4 Sr at 2.55 Å. At a charge of +3, it has 2 O at 1.47 Å, 1 Ti at 1.97 Å and 2 Sr at 2.64 Å, where O had 1 Ti at 2.04 Å and 4 Sr at 2.55 Å (of which 2 Sr are now 3.84 Å away), and lies 1.5 Å off the site.", "No charge more positive than +3 was calculated, though it may reach one, so a level may be missing. Only the nearest neighbours are listed, so longer bonds may be left out."], "on_the_method": {"known_error": "Only two deep acceptors' levels were checked, which were 0.06 and 0.13 eV deeper than measured."}}, "run_times": {"this_property": ["Our DFT code, r²SCAN single point (15 atoms, 4×4×4 k-mesh): 6 s on 4 vCPUs (AMD EPYC).", "Our DFT code, HSE06 single point with band energies (15 atoms, 3×3×3 k-mesh, bands at 1 k-point): 20 s on 16 vCPUs (AMD EPYC).", "Our DFT code, r²SCAN single point with band energies (15 atoms, 4×4×4 k-mesh, bands at 4 k-points): 7 s on 4 vCPUs (AMD EPYC).", "Our DFT code, r²SCAN DFPT Γ-point phonons, permittivity and Born charges with their ground state (15 atoms, 4×4×4 k-mesh, further k-points of its own for the field's response): 46 s on 16 vCPUs (AMD EPYC).", "pydefect, finite-size charge corrections, 27 runs: 2 to 5 s each on 4 vCPUs, summing to 70 s.", "Its runs, timed or not, include those on the perfect crystal, and the semilocal search for the defect's structures."]}}